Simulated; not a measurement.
{"formula": "ZnTcF6", "space_group": "R-3", "property": "effective masses", "method": {"name": "r²SCAN without spin–orbit coupling or phonons, as the bare bands' conductivity masses, averaged over each edge's carriers at 300 K", "program": "The DFT code and BoltzTraP2 26.3.1"}, "notes": ["A carrier's mass is the harmonic mean over directions.", "The distance to the next band is the least at one k-point, among the states within 0.1 eV of the edge.", "A density-of-states mass is that of one band with both spins which would hold as many carriers.", "The moments are held in their order, which a real crystal may have lost at 300 K. Another order, even of nearly the same energy, can halve or double a heavy mass.", "Coordinates of k are in the reciprocal axes of the conventional cell.", "The remaining notes are on the crystal's structure and ground state.", "r²SCAN can choose the wrong magnetic order, or give one to a crystal that really has none."], "caution": "Some of these results are doubtful; see the notes after them.", "values": {"electron_mass_mₑ": 6.6, "electron_masses_by_direction_mₑ": {"in the ab plane": 5.9, "along c": 8.5}, "electron_density_of_states_mass_mₑ": 6.6, "effective_density_of_conduction_states_at_300_K_per_cm3": 4.2e+20, "conduction_bottom_at": "zone-boundary point k = (0, 0.5, 1)", "distance_to_the_next_conduction_band_of_its_spin_eV": 0.06, "distance_to_the_conduction_bottom_of_the_other_spin_eV": 0.91, "hole_mass_mₑ": 5.8, "hole_masses_by_direction_mₑ": {"in the ab plane": 7.0, "along c": 4.4}, "hole_density_of_states_mass_mₑ": 6.7, "effective_density_of_valence_states_at_300_K_per_cm3": 4.4e+20, "valence_top_at": "zone-boundary point k = (0, 0.5, 1)", "distance_to_the_next_valence_band_of_its_spin_eV": 0.06, "distance_to_the_valence_top_of_the_other_spin_eV": 2.1}, "structure": {"cell": {"a": 5.076, "c": 13.815}, "sites": [["Zn", "3a", 0, 0, 0], ["Tc", "3b", 0, 0, 0.5], ["F", "18f", 0.0073, 0.372, 0.2484]], "relaxed_in": "r²SCAN", "starting_structure": "a calculated one from the Alexandria database"}, "ground_state": {"method": "r²SCAN", "program": "dft", "energy_above_hull_meV_per_atom": 0, "magnetic_order": "ferromagnetic", "kind_of_order_is_decided_in_this_method": false}, "notes_on_the_results": {"notes": ["The remaining notes are on the crystal's structure and ground state.", "The magnetic order is undecided, since the lowest states are too close to rank with confidence.", "The gap depends on the order: in r²SCAN and on the same k-points, another state, with opposed spins and no net moment, has a gap that is 0.12 eV wider.", "Without a U, the gap in r²SCAN of a compound with moments on an open d shell can be several times too narrow."], "on_the_method": {"known_error": "We have no test on magnets or on bands as narrow as its electrons' and holes', whose masses depend strongly on the functional, and whose real carriers often hop as small polarons."}}, "run_times": {"this_property": ["r²SCAN single point with band energies, 4 runs (8 atoms, 8×8×8 k-mesh, spin-polarised): from 11 s (bands at 90 k-points) to 30 s (bands at 287 k-points) on 16 vCPUs (Intel Xeon), summing to 72 s.", "BoltzTraP2, band interpolation and Boltzmann transport (8 atoms, 6 bands, 353 irreducible k-points): 9 s on 4 vCPUs (Intel Xeon).", "Together these used 20 vCPU-minutes."]}}